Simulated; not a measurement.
{"title": "Selective deposition: binding and first reactions of HfCl₄ [hafnium tetrachloride] on Si(100)-(2×1), with one OH and one H on each dimer, and every OH on the same side of the row", "notation": "A star marks what is bound to the surface.", "series": [{"series": "Selective deposition: HfCl₄ [hafnium tetrachloride] on each surface", "what_changes": "the surface"}, {"series": "Selective deposition: each precursor on Si(100)-(2×1), with one OH and one H on each dimer, and every OH on the same side of the row", "what_changes": "the precursor"}], "method": {"slab": "The slab was cut from the bulk crystal, with 7 atomic layers and an H-capped back. The lowest 2 layers and their H are held. The best arrangements from annealing with the learned potential PET-MAD-S were at most 0.01 eV lower in DFT. For this record DFT relaxed all but the 32 held atoms of the slab's 84 (Si₅₆H₂₄O₄), in a periodic cell of 10.87 by 10.87 Å at 90° (1.18 nm²) that is 30 Å high.", "dft": "Plane-wave PAW DFT, with a cutoff of 540 eV (around which the plane waves fade out), a 2×2 mesh of k-points shifted from Γ by 0.5 and 0.5 of a step, Gaussian smearing of 0.01 eV and a dipole correction. Each gas is one molecule in a box, at the same cutoff. Structures were converged on r²SCAN+rVV10's own forces, to 0.03 eV/Å unless a doubt says otherwise, by our optimiser, in which a learned potential only chooses the next point. Each energy is then a single point with a search for lower electronic states, magnetic ones included. The values in HSE06-D3(BJ), optB88-vdW, rev-vdW-DF2 and ωB97M-V are such single points on r²SCAN+rVV10's structures, and not those methods' own minima or saddles.", "search_for_poses": "Poses of the whole molecule were proposed by the learned potential PET-MAD-S 1.6.0 and another learned potential, from 208 starts and by brief heating. DFT relaxed 6 of the lowest. The bound state is the lowest that stayed whole, of those and of the reactions' own starts, and a lower one may exist.", "search_for_reactions": "The sorts of reaction were chosen by rule, from the molecule's groups and the face's sites. Each was searched with the potential PET-MAD (PET-MAD-S 1.6, learned from r²SCAN without spin), with D3(BJ) added, from many docked starts at a few sites of each kind and from the lowest poses, by climbing from half-made bonds and by driving them. A second search with a learned potential proposed further paths. DFT followed the likeliest paths of the likeliest sorts, going by their tops and by how firmly their products are held. A product is its own path's, and a lower one may lie at another site. A saddle has a negative curvature in DFT, and was followed down on both sides. No barrier was searched for between the gas, the bound state and a path's own start. A lower path, or another reaction altogether, may exist.", "warnings": "The optimiser's points go through the program's interface for dynamics, which can warn of a trajectory's energy whenever the search jumps to an unrelated structure. A real change of electronic state at a given structure shows against its single point, and is then listed as a doubt.", "states": "All of these are r²SCAN+rVV10's, unless a key names another method. An atom's number is its place in the cell, and a bonded neighbour is any atom within about 1.3 times the sum of the covalent radii, which at a saddle can be a mere contact. Energies count from the surface before the step, with any arriving gas far away. An imaginary wavenumber is from DFT's curvature along a direction that the optimiser's model gave, so its size is a lower limit. Bader's charges are left out where their basins were doubtful, and on a slab with covalent bonds between like atoms, where their signs can mislead. Löwdin's are on another scale, and are too positive by the electrons that their orbitals miss, as their mean shows. A slab's gap and edges are those of the whole thin slab at its k-points, surface states and underside included, so they aren't the material's own. Those points omit Γ, so they can overstate even the slab's gap, and serve only to compare states. Where a molecule has no bound empty level, its LUMO is a state of its box. The dipole is the whole cell's, and is positive where its positive end is on top. Lists of vibrations hold the other atoms still, and so can give a smaller imaginary one. Positions are those of the molecule and the atoms that hold it, with the vacuum along +z."}, "known_errors": ["This method's transition states missed our check against measurements: r²SCAN+rVV10 put 18 of 19, mostly of small molecules on silicon and metals, lower against the gas than experiments do, and was off by 0.38 eV on average (76% of their mean size, or 3.7 decades in a rate at 250 °C), and rev-vdW-DF2 by 0.30 eV (59%). A second check judged r²SCAN+rVV10's mean errors by pass marks that we fixed beforehand. Its measurements are mostly of small molecules, and its desorptions mostly of weakly bound ones, near 200 K. The 55 free-energy barriers to desorption from metals were 22% off, mostly too high, which passes, but is no better than guessing one value for all (rev-vdW-DF2 was 30% off, mostly too low, and misses). Without Au and Ag r²SCAN+rVV10's error is 32%, which would miss. The 31 on bare oxides and graphite were 18% off, which passes (rev-vdW-DF2 was 29% off, and misses). The 20 prefactors of desorption were 1.5 decades off, mostly too high, which only just passes, but is no better than guessing one value for all. The 16 free-energy barriers to a first reaction on metals were 26% off, mostly too low, which misses (rev-vdW-DF2 was 26% off, mostly too low, and misses). The 14 free-energy barriers to a layer's decomposition on metals were 51% off, mostly too high, which misses, and is no better than guessing one value for all (rev-vdW-DF2 was 50% off, and misses). The worst was four times too high, in a perfect layer that left its fragments no free site, and 3 more layers gave no value. The 10 chances that a precursor reacts at a collision were 4.2 decades off, too high in 8, which misses, and is no better than guessing one value for all (rev-vdW-DF2 was 4.0 decades off, too high in 8, and misses). About half of those references are our estimates from the dose that saturates a face, whereas the calculation is for its best site. The 12 chances that H₂ or CH₄ reacts at a collision with a metal were 1.6 decades off, too high in 12, which passes (rev-vdW-DF2 was 1.0 decades off, too high in 10, and passes). The 43 full layers' densities were 27% off, which misses. On metals the outcome was right for 42 of 43 molecules that react on heating, and 18 of 27 that leave whole, which misses. Another 5 of its slowest cases hadn't ended. No rate was checked for a precursor of Mo, Ru or Hf, on a native oxide, or for any precursor on a layer.", "In r²SCAN+rVV10, 39 bound states moved by 0.02 eV on average (1% of the binding), and by 0.2 eV at most. The tops of 34 fastest reactions moved by 0.11 eV (11% of the barrier): four were lower by 0.1 to 0.5 eV, and three were higher, the worst by 0.8 and 1.2 eV. Once a slower reaction's top fell by 0.5 eV, which made it the fastest. Both searches share their potentials and their rules for sites, so they can miss the same path.", "Outside the rates, energies are electronic ones, extrapolated to no smearing, with no zero-point, thermal or entropy terms and no spin–orbit coupling. They hold for this slab and coverage, and the slab's size wasn't varied for this case.", "The face is one ideal slab, without steps, defects or impurities other than any that its description names, and it carries one such molecule in each cell.", "These are calculated steps on ideal slabs, and no forecast of whether or where a film grows, even where the methods agree. A rule that we built on such steps called 22 of 50 published cases of selective deposition rightly (44%), where always saying “no selectivity” gets 25."], "binding": {"value": {"quantity": "adsorption energy, which is negative where it binds. With its sign turned it's the barrier to desorption, if none lies in the way of adsorption", "eV": {"r²SCAN+rVV10": -1.25, "HSE06-D3(BJ)": -1.36, "optB88-vdW": -1.22, "rev-vdW-DF2": -1.05, "ωB97M-V": -1.44}, "agreement": "The slab's 5 methods with dispersion agree on the sign, and span 0.39 eV, or 31% of r²SCAN+rVV10's value."}, "relaxed_poses_above_the_lowest_in_r²SCAN+rVV10_eV": "0.00, 0.00, 0.01, 0.05, 0.05, 0.22. These are the relaxations' own energies, before any search for a lower magnetic state.", "held_by": "2 bonds between its Hf and the face's O and 2 hydrogen bonds between its Cl and the face's H", "shortest_distances_Å": {"its Hf to the face's O": 2.37, "its Cl to the face's H": 2.44}, "its_most_stretched_bond": "Hf–Cl, by 5%", "states": {"the surface alone": {"bonded_neighbours_Å": {"O73": "H74 0.96, Si49 1.67", "O83": "H84 0.96, Si56 1.67"}, "loewdin_charges_e": {"O73": -0.75, "O83": -0.75, "mean of all atoms": 0.04}, "gap_eV": {"r²SCAN+rVV10": 1.54, "HSE06-D3(BJ)": 1.99}, "band_edges_from_the_vacuum_eV": {"r²SCAN+rVV10": {"highest_filled": -4.92, "lowest_empty": -3.38}, "HSE06-D3(BJ)": {"highest_filled": -5.22, "lowest_empty": -3.23}}, "dipole_e_Å": 0.22}, "the free molecule": {"bonded_neighbours_Å": {"Hf85": "Cl89 2.30, Cl86 2.30, Cl88 2.30, Cl87 2.30"}, "loewdin_charges_e": {"Hf85": 1.18, "mean of all atoms": 0.04}, "homo_lumo_gap_eV": {"r²SCAN+rVV10": 5.88, "HSE06-D3(BJ)": 6.82}}, "the bound molecule": {"bonded_neighbours_Å": {"O73": "H74 0.97, Si49 1.71, Hf85 2.37", "O83": "H84 0.97, Si56 1.72, Hf85 2.38", "Hf85": "Cl88 2.33, Cl89 2.35, Cl86 2.37, Cl87 2.41, O73 2.37, O83 2.38"}, "loewdin_charges_e": {"O73": -0.71, "O83": -0.7, "Hf85": 1.2, "mean of all atoms": 0.04}, "gap_eV": {"r²SCAN+rVV10": 1.54, "HSE06-D3(BJ)": 1.99}, "dipole_e_Å": -0.59}}, "vibrations": {"method": "r²SCAN+rVV10, harmonic, with imaginary wavenumbers written as negative", "moving_atoms": "H2Cl4HfO2", "zero_point_energy_less_the_reactants_eV": 0.05, "wavenumbers_per_cm": [3705, 3658, 1047, 987, 620, 591, 467, 368, 355, 341, 335, 323, 282, 276, 224, 186, 135, 127, 125, 110, 107, 71, 58, 56, 50, 40, 26]}, "positions_Å": "Si49 3.26 4.88 14.91; Si56 0.58 2.19 14.93; O73 2.71 5.24 16.49; H74 3.21 5.90 16.99; O83 0.21 2.75 16.51; H84 -0.63 3.24 16.52; Hf85 1.37 4.11 18.08; Cl86 2.99 2.40 17.75; Cl87 -0.31 5.57 17.16; Cl88 0.05 3.10 19.71; Cl89 2.51 5.62 19.47"}, "reactions": [{"sort": "exchange of its Cl with the face's O–H", "equation": "O–H* + HfCl₄ → O–HfCl₃* + HCl", "reacting_bonds": {"where_the_path's_search_began": "at an OH bonded to one Si, with that group's own hydrogen", "bonds_to_form": ["H84–Cl87", "Hf85–O83"], "bonds_to_break": ["O83–H84"], "bonds_free_to_break_or_stay": ["Hf85–Cl87"]}, "outcome": "One saddle was found on the path.", "values": [{"quantity": "barrier, from the bound molecule to the highest saddle", "eV": {"r²SCAN+rVV10": 0.68, "HSE06-D3(BJ)": 0.73, "optB88-vdW": 0.62, "rev-vdW-DF2": 0.6, "ωB97M-V": 0.8}, "agreement": "The slab's 5 methods with dispersion span 0.20 eV, or 29% of r²SCAN+rVV10's value."}, {"quantity": "energy of the highest saddle, from the reactants apart", "eV": {"r²SCAN+rVV10": -0.57, "HSE06-D3(BJ)": -0.64, "optB88-vdW": -0.6, "rev-vdW-DF2": -0.44, "ωB97M-V": -0.64}, "agreement": "The slab's 5 methods with dispersion agree on the sign, and span 0.20 eV, or 35% of r²SCAN+rVV10's value."}, {"quantity": "reaction energy with all the products on the surface, from the reactants apart", "eV": {"r²SCAN+rVV10": -0.69, "HSE06-D3(BJ)": -0.77, "optB88-vdW": -0.74, "rev-vdW-DF2": -0.57, "ωB97M-V": -0.78}, "agreement": "The slab's 5 methods with dispersion agree on the sign, and span 0.21 eV, or 30% of r²SCAN+rVV10's value."}, {"quantity": "reaction energy with the by-product in the gas, from the reactants apart", "eV": {"r²SCAN+rVV10": -0.49, "HSE06-D3(BJ)": -0.62, "optB88-vdW": -0.55, "rev-vdW-DF2": -0.44, "ωB97M-V": -0.61}, "agreement": "The slab's 5 methods with dispersion agree on the sign, and span 0.18 eV, or 37% of r²SCAN+rVV10's value."}, {"quantity": "desorption energy of the by-product, which includes the surface's relaxation afterwards, with no barrier searched for", "eV": {"r²SCAN+rVV10": 0.2, "HSE06-D3(BJ)": 0.15, "optB88-vdW": 0.18, "rev-vdW-DF2": 0.13, "ωB97M-V": 0.17}, "agreement": "The slab's 5 methods with dispersion agree on the sign, and span 0.07 eV, or 35% of r²SCAN+rVV10's value."}], "states": [{"state": "the path's start", "is": "a minimum", "energy_eV": -1.25, "lengths_Å": {"H84–Cl87": 2.44, "Hf85–O83": 2.38, "O83–H84": 0.97, "Hf85–Cl87": 2.41}, "bonded_neighbours_Å": {"O83": "H84 0.97, Si56 1.72, Hf85 2.38", "H84": "O83 0.97", "Hf85": "Cl88 2.33, Cl89 2.34, Cl86 2.37, Cl87 2.41, O73 2.37, O83 2.38", "Cl87": "Hf85 2.41"}, "loewdin_charges_e": {"O83": -0.7, "H84": 0.42, "Hf85": 1.2, "Cl87": -0.37, "mean of all atoms": 0.04}, "gap_eV": {"r²SCAN+rVV10": 1.54, "HSE06-D3(BJ)": 1.99}, "dipole_e_Å": -0.59, "other_bonds_since_the_reactants": "O73–Hf85 formed"}, {"state": "the saddle", "is": "a saddle", "energy_eV": -0.57, "lengths_Å": {"H84–Cl87": 1.35, "Hf85–O83": 2.04, "O83–H84": 1.63, "Hf85–Cl87": 2.76}, "angles_deg": {"O83–H84–Cl87": 141, "Hf85–Cl87–H84": 64, "H84–O83–Hf85": 84, "Cl87–Hf85–O83": 70}, "imaginary_wavenumber_per_cm": 152, "bonded_neighbours_Å": {"O83": "Si56 1.66, Hf85 2.04", "H84": "Cl87 1.35", "Hf85": "O83 2.04, O73 2.35, Cl86 2.32, Cl88 2.33, Cl89 2.39, Cl87 2.76", "Cl87": "H84 1.35, Hf85 2.76"}, "loewdin_charges_e": {"O83": -0.76, "H84": 0.27, "Hf85": 1.24, "Cl87": -0.13, "mean of all atoms": 0.04}, "gap_eV": {"r²SCAN+rVV10": 1.55, "HSE06-D3(BJ)": 1.99}, "dipole_e_Å": -0.54, "other_bonds_since_the_reactants": "O73–Hf85 formed"}, {"state": "the path's end", "is": "a minimum", "energy_eV": -0.69, "lengths_Å": {"H84–Cl87": 1.3, "Hf85–O83": 1.97, "O83–H84": 3.15, "Hf85–Cl87": 2.81}, "bonded_neighbours_Å": {"O83": "Si56 1.64, Hf85 1.97", "H84": "Cl87 1.30", "Hf85": "O83 1.97, O73 2.37, Cl86 2.33, Cl88 2.33, Cl89 2.43, Cl87 2.81", "Cl87": "H84 1.30, Hf85 2.81"}, "loewdin_charges_e": {"O83": -0.74, "H84": 0.25, "Hf85": 1.24, "Cl87": -0.06, "mean of all atoms": 0.04}, "gap_eV": {"r²SCAN+rVV10": 1.54, "HSE06-D3(BJ)": 1.99}, "dipole_e_Å": -0.61, "other_bonds_since_the_reactants": "O73–Hf85 formed"}, {"state": "the surface after the step", "is": "a minimum", "lengths_Å": {"Hf85–O83": 1.92}, "bonded_neighbours_Å": {"O83": "Si56 1.65, Hf85 1.92", "Hf85": "O83 1.92, O73 2.39, Cl86 2.34, Cl88 2.34, Cl89 2.37"}, "loewdin_charges_e": {"O83": -0.71, "Hf85": 1.3, "mean of all atoms": 0.04}, "gap_eV": {"r²SCAN+rVV10": 1.54, "HSE06-D3(BJ)": 1.99}, "band_edges_from_the_vacuum_eV": {"r²SCAN+rVV10": {"highest_filled": -5.97, "lowest_empty": -4.43}, "HSE06-D3(BJ)": {"highest_filled": -6.27, "lowest_empty": -4.28}}, "dipole_e_Å": -0.47, "other_bonds_since_the_reactants": "O73–Hf85 formed"}, {"state": "the leaving gas", "is": "a molecule of HCl", "lengths_Å": {"H84–Cl87": 1.28}, "bonded_neighbours_Å": {"H84": "Cl87 1.28", "Cl87": "H84 1.28"}, "loewdin_charges_e": {"H84": 0.28, "Cl87": -0.19, "mean of all atoms": 0.05}, "homo_lumo_gap_eV": {"r²SCAN+rVV10": 7.77, "HSE06-D3(BJ)": 8.29}}], "vibrations_at_its_top": {"method": "r²SCAN+rVV10, harmonic, with imaginary wavenumbers written as negative", "moving_atoms": "H2Cl4HfO2", "zero_point_energy_less_the_reactants_eV": -0.07, "wavenumbers_per_cm": [3659, 2102, 992, 789, 627, 595, 545, 438, 368, 363, 335, 312, 279, 217, 207, 163, 138, 122, 117, 97, 86, 67, 64, 46, 44, 30, -145]}, "positions_Å": {"the saddle": "Si56 11.49 2.25 14.98; O73 13.49 5.01 16.51; O83 11.35 2.92 16.49; H84 10.44 4.26 16.67; Hf85 12.39 3.66 18.09; Cl86 14.18 2.18 18.13; Cl87 10.38 5.41 17.37; Cl88 11.00 2.71 19.70; Cl89 13.21 5.49 19.39", "the surface after the step": "Si56 11.44 2.27 14.91; O73 13.36 5.09 16.45; O83 11.27 2.94 16.40; Hf85 11.98 3.84 17.95; Cl86 14.01 2.89 18.60; Cl88 10.56 2.85 19.52; Cl89 11.39 6.09 18.42"}}], "other_sorts_that_were_searched": [{"sort": "exchange of its Cl with the face's Si–H", "equation": "Si–H* + HfCl₄ → Si–HfCl₃* + HCl", "outcome": "The potential ranked it behind those above, so DFT didn't follow it."}, {"sort": "a swap of its Cl for the hydrogen of the face's Si–H", "equation": "Si–H* + HfCl₄ → Si–Cl* + HfHCl₃", "outcome": "The potential ranked it behind those above, so DFT didn't follow it."}], "rates": {"about": "Rates are by transition-state theory, from each named method's energies on r²SCAN+rVV10's structures, with a value for each temperature. The spread is the range of the methods' logarithms. rev-vdW-DF2 and optB88-vdW are close kin, so their agreement shows little. Gases are ideal, with their translation, rigid rotation, symmetry number and spin. Calculated vibrations are r²SCAN+rVV10's harmonic ones, of the whole molecule and of the surface's light atoms that it engages. A small imaginary one counts as real, and any under 50 cm⁻¹ is raised to that. Every site is taken to cover 0.2 nm², to match the calculated one, to ignore its neighbours and to trap each molecule that strikes it while it's empty. Desorption follows from that by detailed balance. “At once” marks a constant over kT/h, about 10¹³ s⁻¹, where this theory fails and no spread is given. A reaction's rate is how fast an unreacted site is converted for good, if that were its only reaction. A product can fall back until its by-product leaves, or until a further step uses it up, which is assumed to take a second. Only the time that a site spends unreacted is counted, so a rate can exceed that step's. The rate includes the wait for a molecule, so it can't exceed the collisions, and methods that all reach that limit may still differ on the barrier. Tunnelling, other conformers and a weakly bound molecule's free gliding are left out, so the spread isn't the whole error. These are single steps on an ideal face, and not rates of growth.", "celsius": [150, 250, 350, 450], "gas_pressure_Pa": 10, "log10_collisions_with_a_site_per_second": [4.2, 4.1, 4.1, 4.0], "the_whole_molecule": {"vibrations": "calculated", "entropy_of_adsorption_J_per_mol_K_at_250_C_and_1_bar": -185, "desorption": {"log10_prefactor_per_second_at_250_C": 17.6, "arrhenius_activation_energy_eV_at_250_C": {"r²SCAN+rVV10": 1.14, "rev-vdW-DF2": 0.94, "optB88-vdW": 1.11, "HSE06-D3(BJ)": 1.25, "ωB97M-V": 1.33}, "log10_rate_constant_per_second": {"r²SCAN+rVV10": [4.0, 6.6, 8.3, 9.6], "rev-vdW-DF2": [6.4, 8.5, 10.0, 11.0], "optB88-vdW": [4.3, 6.9, 8.6, 9.8], "HSE06-D3(BJ)": [2.6, 5.5, 7.4, 8.8], "ωB97M-V": [1.7, 4.8, 6.8, 8.3], "spread": [4.7, 3.7, 3.2, 2.7]}}, "log10_share_of_sites_taken_if_it_did_not_react": {"r²SCAN+rVV10": [-0.2, -2.5, -4.3, -5.5], "rev-vdW-DF2": [-2.2, -4.4, -5.9, -6.9], "optB88-vdW": [-0.4, -2.8, -4.5, -5.7], "HSE06-D3(BJ)": [0.0, -1.4, -3.4, -4.8], "ωB97M-V": [0.0, -0.7, -2.7, -4.2], "spread": [2.2, 3.7, 3.2, 2.7]}}, "reactions": [{"equation": "O–H* + HfCl₄ → O–HfCl₃* + HCl", "vibrations": "calculated", "over_its_transition_state_from_the_bound_molecule": {"log10_prefactor_per_second_at_250_C": 12.5, "arrhenius_activation_energy_eV_at_250_C": {"r²SCAN+rVV10": 0.57, "rev-vdW-DF2": 0.5, "optB88-vdW": 0.52, "HSE06-D3(BJ)": 0.62, "ωB97M-V": 0.7}, "log10_rate_constant_per_second": {"r²SCAN+rVV10": [5.7, 7.0, 7.9, 8.5], "rev-vdW-DF2": [6.6, 7.7, 8.5, 9.1], "optB88-vdW": [6.4, 7.5, 8.3, 8.9], "HSE06-D3(BJ)": [5.1, 6.5, 7.5, 8.2], "ωB97M-V": [4.2, 5.8, 6.9, 7.7], "spread": [2.4, 1.9, 1.6, 1.4]}}, "log10_reverse_rate_constant_per_second": {"r²SCAN+rVV10": [11.2, 11.4, 11.6, 11.7], "rev-vdW-DF2": [11.2, 11.4, 11.6, 11.7], "optB88-vdW": [11.0, 11.3, 11.5, 11.6], "HSE06-D3(BJ)": [11.1, 11.3, 11.5, 11.6], "ωB97M-V": [11.0, 11.2, 11.4, 11.5], "spread": [0.2, 0.2, 0.2, 0.2]}, "desorption_of_its_by_product": "at once", "log10_chance_that_a_colliding_molecule_reacts_before_it_leaves": {"r²SCAN+rVV10": [0.0, -0.1, -0.6, -1.1], "rev-vdW-DF2": [-0.2, -0.9, -1.5, -1.9], "optB88-vdW": [0.0, -0.1, -0.4, -0.9], "HSE06-D3(BJ)": [0.0, 0.0, -0.3, -0.7], "ωB97M-V": [0.0, 0.0, -0.3, -0.7], "spread": [0.2, 0.9, 1.2, 1.2]}, "log10_rate_per_site_per_second": {"r²SCAN+rVV10": [4.1, 4.0, 3.5, 2.9], "rev-vdW-DF2": [3.9, 3.2, 2.6, 2.1], "optB88-vdW": [4.1, 4.0, 3.6, 3.1], "HSE06-D3(BJ)": [4.1, 4.1, 3.8, 3.3], "ωB97M-V": [3.9, 4.1, 3.8, 3.3], "spread": [0.2, 0.9, 1.2, 1.2]}}]}, "run_times": ["placing of the adsorbate's starts, by geometry alone: 3 s on 4 vCPUs (AMD EPYC).", "relaxations with a learned potential, and not DFT, 2 runs (89 atoms): 2 to 24 s each on one shared H100.", "anneals by molecular dynamics, and relaxations with a learned potential, and not DFT, 2 runs (87 to 89 atoms): 19 to 31 s each on one shared H100.", "search for poses with the learned potential PET-MAD-S 1.6.0 and D3 (89 atoms): 1,306 s on 16 vCPUs (AMD EPYC).", "r²SCAN+rVV10 relaxation, with the learned potential PET-MAD choosing the steps, 10 runs (84 to 89 atoms): 39 to 162 s each on 16 vCPUs (AMD EPYC, Intel Xeon).", "r²SCAN+rVV10 single point, with a search for lower electronic states, 8 runs (84 to 89 atoms): 57 to 340 s each on 16 vCPUs (AMD EPYC, Intel Xeon).", "r²SCAN+rVV10 relaxation of a molecule in the DFT code, with the learned potential PET-MAD choosing the steps, 2 runs (2 to 5 atoms): 19 to 29 s each on 8 vCPUs (AMD EPYC, Intel Xeon).", "r²SCAN+rVV10 single point of a molecule in the DFT code, with a search for lower electronic states, 2 runs (2 to 5 atoms): 33 to 35 s each on 8 vCPUs (AMD EPYC, Intel Xeon).", "search for the step's paths with the learned potential PET-MAD and D3(BJ), 3 runs (89 atoms): 1,372 to 4,603 s each on 16 vCPUs (AMD EPYC, Intel Xeon).", "first guesses at the step's saddles with the learned potential PET-MAD and D3(BJ), 3 runs (89 atoms): 178 to 324 s each on 16 vCPUs (AMD EPYC, Intel Xeon).", "searches for saddles and their ends with a learned potential, and not DFT, 9 runs (89 atoms): 8 to 103 s each on one shared H100.", "turning groups about their bonds, with no energies, 3 runs: 2 s each on 4 vCPUs (AMD EPYC).", "checks of the proposed structures with the learned potential PET-MAD and D3(BJ), 3 runs (89 atoms): 64 to 172 s each on 8 vCPUs (Intel Xeon).", "r²SCAN+rVV10 search for saddles and their ends in the DFT code, with the learned potential PET-MAD choosing the steps (89 atoms): 1,406 s on 32 vCPUs (Intel Xeon).", "rev-vdW-DF2 single point of a molecule in the DFT code, with a search for lower electronic states, 2 runs (2 to 5 atoms): 13 to 25 s each on 8 vCPUs (AMD EPYC).", "optB88-vdW single point of a molecule in the DFT code, with a search for lower electronic states, 2 runs (2 to 5 atoms): 25 to 27 s each on 8 vCPUs (AMD EPYC, Intel Xeon).", "HSE06-D3(BJ) single point of a molecule in the DFT code, with a search for lower electronic states, 2 runs (2 to 5 atoms): 26 to 31 s each on 8 vCPUs (AMD EPYC, Intel Xeon).", "ωB97M-V single point of a molecule in the DFT code, with a search for lower electronic states, 2 runs (2 to 5 atoms): 31 to 54 s each on 8 vCPUs (AMD EPYC).", "rev-vdW-DF2 single point, with a search for lower electronic states, 2 runs (84 to 89 atoms): 107 to 180 s each on 16 vCPUs (Intel Xeon).", "optB88-vdW single point, with a search for lower electronic states, 2 runs (84 to 89 atoms): 38 to 125 s each on 16 vCPUs (AMD EPYC, Intel Xeon).", "HSE06-D3(BJ) single point, with a search for lower electronic states, 2 runs (84 to 89 atoms): 237 to 726 s each on 16 vCPUs (AMD EPYC, Intel Xeon).", "ωB97M-V single point, with a search for lower electronic states, 2 runs (84 to 89 atoms): 1,072 to 4,113 s each on 16 vCPUs (AMD EPYC, Intel Xeon).", "rev-vdW-DF2 single points on 4 structures in the DFT code, with a search for lower electronic states (89 atoms): 201 s on 16 vCPUs (AMD EPYC).", "optB88-vdW single points on 4 structures in the DFT code, with a search for lower electronic states (89 atoms): 541 s on 16 vCPUs (Intel Xeon).", "HSE06-D3(BJ) single points on 4 structures in the DFT code, with a search for lower electronic states (89 atoms): 1,723 s on 16 vCPUs (AMD EPYC).", "ωB97M-V single points on 4 structures in the DFT code, with a search for lower electronic states (89 atoms): 13,373 s on 16 vCPUs (Intel Xeon).", "r²SCAN+rVV10 force constants by finite differences in the DFT code, 5 runs (84 to 89 atoms): 237 to 2,159 s each on 16 vCPUs (AMD EPYC, Intel Xeon).", "r²SCAN+rVV10 force constants by finite differences in the DFT code, 2 runs (2 to 5 atoms): 74 to 127 s each on 8 vCPUs (AMD EPYC, Intel Xeon)."]}